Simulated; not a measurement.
{"material": "P2₁/c Pt₅Se₄(001) on P4/mbm Ta₃B₂(100)", "family": "joints between two conductors", "design": {"substrate": "Ta3B2", "film": "Pt5Se4", "fit": 1}, "method": "One abrupt interface between two stoichiometric slabs in vacuum, at 0 K, with the film strained to the substrate. Indices are on the axes of each space group's standard setting. Each crystal was relaxed beforehand in r²SCAN+rVV10 in VASP. The learned potential PET-MAD ranked its faces and endings, and with D3 chose the arrangement, and but for magnetic metals and some other magnets set the film's thinning and inner displacements and each slab's far face, which DFT holds as they are. r²SCAN+rVV10 in our DFT code (PAW, 480 eV, dipole correction) relaxed up to 6 Å on each side of the interface, and the same atoms of each slab alone, for up to three pairs of endings. The values are those of the pair with the highest work of separation less the cost of its two cuts, which is the potential's less what the bare slabs gain in DFT.", "check_against_measurements": {"summary": "The works were compared with published values for 30 pairs. The 6 pairs of solid elements, whose values rest on estimated surface energies, were 0.27 J/m² off (root mean square), but the 24 of a metal on a carbide, nitride or boride, mostly measured as liquid drops and then raised by 28% (the median by which the solid metals' calculated surface energies exceed their liquids' measured surface tensions), were 1.3 J/m² too high on average, and their differences hardly beat predicting none (1.15 against 1.26 J/m²). The work functions of 41 faces, nearly all of elements, were 0.31 eV off, and 0.11 eV too low on average. Works between other compounds, and the distance, are unchecked. About a fifth of the library was added after this comparison: most of its magnets, ordered alloys and semimetals, every crystal of over 24 atoms, and those with Pr, Nd or a noble gas.", "properties": {"work of separation": {"bar": "missed, with an error in a change of 1.18 J/m², against a bar of 0.45 and 1.44 for predicting no change", "least_change_taken_as_resolved": "1.45 J/m²"}, "contact potential": {"bar": "missed, with an error in a change of 0.41 eV, against a bar of 0.30 and 0.82 for predicting no change", "least_change_taken_as_resolved": "0.45 eV"}}}, "warnings": ["Nothing tests how far the two crystals would react in time, or whether this interface could be grown. Other faces, endings or oxygen contents can give very different values."], "caution": "Some of these results are doubtful; see the notes after them.", "substrate": {"formula": "Ta3B2", "space_group": "P4/mbm", "lattice_lengths_A": [6.169, 6.169, 3.28], "face": "(100)", "cells_in_the_ending": 1, "outer_planes_before_relaxing": "Ta, B at 0.7 Å, Ta at 1.1 Å, Ta at 2.0 Å", "on_the_relaxed_bare_face": "each element's outermost atom lies at a depth of 0.0 Å for Ta and 0.8 Å for B", "bare_work_function_eV": 3.6}, "film": {"formula": "Pt5Se4", "space_group": "P2_1/c", "lattice_lengths_A": [6.603, 4.636, 11.174], "face": "(001)", "cells_in_the_ending": 1, "outer_planes_before_relaxing": "Pt, Se₂ at 0.3 Å, Pt₃ at 1.9 Å", "on_the_relaxed_bare_face": "each element's outermost atom lies at a depth of 0.0 Å for Pt and 0.0 Å for Se", "note": "The lattice lengths are the unstrained crystal's, and the bare levels the strained film's.", "bare_work_function_eV": 5.33}, "fit": "4 cells of Pt₅Se₄(001) on 6 of Ta₃B₂(100), with [100] along [001], in 121.4 Å² and 228 atoms; the film is strained by −0.2% and −0.6% in the plane and +0.5% along its normal", "values": {"work_of_separation_J_per_m2": 3.17, "shortest_distance_across_A": 2.0, "contact_potential_eV": 1.74}, "standard_errors": {}, "definitions": {"work_of_separation_J_per_m2": "The energy to part the interface into two relaxed slabs, with the film still strained.", "shortest_distance_across_A": "The shortest distance between an atom of the substrate and one of the film.", "contact_potential_eV": "The film's work function less the substrate's, on the bare faces that join."}, "search": ["the learned potential PET-MAD, with D3's dispersion, relaxed 48 placings of 3 pairs of endings, and has a work of separation of 3.42 J/m² for this one", "Ta₃B₂ ends, before relaxing and in one cell of its face, in Ta, B at 0.7 Å, Ta at 1.1 Å, Ta at 2.0 Å", "Pt₅Se₄ ends, before relaxing and in one cell of its face, in Pt, Se₂ at 0.3 Å, Pt₃ at 1.9 Å"], "other_endings": ["in the same DFT with Ta₃B₂ ending in Ta, B at 0.4 Å, Ta at 1.1 Å, B at 1.8 Å, which ranks 0.32 J/m² behind: contact potential +1.09 eV and work of separation 2.59 J/m², with a bare work function of 4.24 eV for Ta₃B₂ and Pt–B nearest across (its joined cell's furthest atom, of Se, moved 1.27 Å; less sure, for a rearranged joined cell)", "in the same DFT with Ta₃B₂ ending in B, Ta at 0.4 Å, Ta at 1.3 Å, B at 1.7 Å, which ranks 0.80 J/m² behind: contact potential +0.71 eV and work of separation 2.39 J/m², with a bare work function of 4.62 eV for Ta₃B₂ and Pt–B nearest across (its joined cell's furthest atom, of B, moved 0.40 Å)"], "bonding": "shortest distance across 2.00 Å (Se–B, the film's atom first); contacts within 1.17 times their covalent radii and 0.7 Å of both atoms' shortest: Se–B 1.6 per nm² at 2.00–2.13 Å, Pt–B 2.5 per nm² at 2.11–2.24 Å, Se–Ta 14.0 per nm² at 2.50–3.19 Å, Pt–Ta 6.6 per nm² at 2.56–3.12 Å", "structure": {"cell_A": [[6.56, 0.0, 0.0], [0.0, 18.507, 0.0], [0.0, 0.0, 40.96]], "symbols": "B Ta Ta B Ta B Ta Ta B Ta B Ta Ta B Ta B Ta Ta B Ta B Ta Ta B Ta B Ta Ta B Ta B Ta Ta B Ta B Ta Ta B Ta B Ta Ta B Ta B Ta Ta B Ta B Ta Ta B Ta B Ta Ta B Ta B Ta Ta B Ta B Ta Ta B Ta B Ta Ta B Ta B Ta Ta B Ta B Ta Ta B Ta B Ta Ta B Ta B Ta Ta B Ta B Ta Ta B Ta B Ta Ta B Ta B Ta Ta B Ta B Ta Ta B Ta B Ta Ta B Ta Pt Se Se Pt Pt Pt Se Se Pt Pt Se Se Pt Pt Pt Se Se Pt Pt Se Se Pt Pt Pt Se Se Pt Pt Se Se Pt Pt Pt Se Se Pt Pt Se Se Pt Pt Pt Se Se Pt Pt Se Se Pt Pt Pt Se Se Pt Pt Se Se Pt Pt Pt Se Se Pt Pt Se Se Pt Pt Pt Se Se Pt Pt Se Se Pt Pt Pt Se Se Pt Pt Se Se Pt Pt Pt Se Se Pt Pt Se Se Pt Pt Pt Se Se Pt Pt Se Se Pt Pt Pt Se Se Pt", "substrate_atoms": 120, "positions_from_the_learned_potential_A": [[6.56, 2.49, 6.8], [1.64, 4.1, 7.0], [1.64, 1.07, 7.76], [6.56, 5.46, 8.27], [6.56, 3.09, 8.97], [6.56, 0.67, 9.54], [1.64, 5.09, 10.03], [1.64, 1.97, 10.91], [6.56, 3.76, 11.35], [0.0, 0.0, 12.0], [0.0, 2.41, 12.67], [1.64, 4.18, 13.1], [1.65, 1.08, 14.0], [6.54, 5.5, 14.43], [6.56, 3.06, 15.07], [0.01, 0.67, 15.79], [1.62, 5.13, 16.12], [1.67, 1.97, 17.07], [6.54, 3.78, 17.26], [0.1, 18.33, 18.27], [6.56, 8.66, 6.8], [1.64, 10.27, 7.0], [1.64, 7.24, 7.76], [6.56, 11.63, 8.27], [6.56, 9.26, 8.97], [6.56, 6.84, 9.54], [1.64, 11.26, 10.03], [1.64, 8.14, 10.91], [6.56, 9.93, 11.35], [0.0, 6.17, 12.0], [0.0, 8.58, 12.67], [1.64, 10.34, 13.1], [1.63, 7.27, 14.02], [0.0, 11.67, 14.4], [0.0, 9.24, 15.12], [6.55, 6.88, 15.88], [1.64, 11.28, 16.16], [1.64, 8.2, 17.2], [6.55, 10.04, 17.32], [0.07, 5.83, 18.37], [6.56, 14.82, 6.8], [1.64, 16.44, 7.0], [1.64, 13.41, 7.76], [6.56, 17.8, 8.27], [6.56, 15.43, 8.97], [6.56, 13.01, 9.54], [1.64, 17.43, 10.03], [1.64, 14.31, 10.91], [6.56, 16.1, 11.35], [0.0, 12.34, 12.0], [0.0, 14.75, 12.67], [1.64, 16.51, 13.09], [1.63, 13.43, 13.99], [0.02, 17.83, 14.41], [6.56, 15.4, 15.08], [6.56, 13.04, 15.79], [1.66, 17.42, 16.15], [1.66, 14.34, 17.03], [0.01, 16.12, 17.35], [6.51, 12.32, 18.29], [3.28, 2.49, 6.8], [4.92, 4.1, 7.0], [4.92, 1.07, 7.76], [3.28, 5.46, 8.27], [3.28, 3.09, 8.97], [3.28, 0.67, 9.54], [4.92, 5.09, 10.03], [4.92, 1.97, 10.91], [3.28, 3.76, 11.35], [3.28, 0.0, 12.0], [3.28, 2.41, 12.67], [4.92, 4.18, 13.1], [4.93, 1.09, 14.0], [3.28, 5.51, 14.43], [3.28, 3.06, 15.08], [3.29, 0.66, 15.79], [4.91, 5.12, 16.18], [4.93, 1.95, 17.03], [3.26, 3.85, 17.24], [3.37, 18.22, 18.23], [3.28, 8.66, 6.8], [4.92, 10.27, 7.0], [4.92, 7.24, 7.76], [3.28, 11.63, 8.27], [3.28, 9.26, 8.97], [3.28, 6.84, 9.54], [4.92, 11.26, 10.03], [4.92, 8.14, 10.91], [3.28, 9.93, 11.35], [3.28, 6.17, 12.0], [3.28, 8.58, 12.67], [4.92, 10.34, 13.1], [4.92, 7.26, 14.03], [3.27, 11.66, 14.39], [3.27, 9.22, 15.08], [3.27, 6.88, 15.86], [4.92, 11.28, 16.12], [4.91, 8.2, 17.15], [3.29, 10.01, 17.22], [3.13, 5.95, 18.39], [3.28, 14.82, 6.8], [4.92, 16.44, 7.0], [4.92, 13.41, 7.76], [3.28, 17.8, 8.27], [3.28, 15.43, 8.97], [3.28, 13.01, 9.54], [4.92, 17.43, 10.03], [4.92, 14.31, 10.91], [3.28, 16.1, 11.35], [3.28, 12.34, 12.0], [3.28, 14.75, 12.67], [4.93, 16.51, 13.09], [4.92, 13.42, 13.98], [3.29, 17.83, 14.4], [3.29, 15.4, 15.03], [3.28, 13.02, 15.75], [4.95, 17.42, 16.13], [4.89, 14.31, 17.02], [3.3, 16.13, 17.18], [3.3, 12.23, 18.14], [6.48, 13.32, 34.16], [1.88, 11.92, 34.15], [4.5, 10.1, 34.07], [1.04, 10.28, 32.47], [5.36, 11.72, 32.43], [3.22, 13.31, 32.51], [6.29, 13.46, 30.91], [2.35, 11.62, 30.91], [4.3, 10.2, 30.59], [1.02, 12.52, 28.89], [3.0, 13.9, 28.58], [5.62, 11.14, 28.51], [2.12, 10.99, 27.01], [6.51, 14.08, 26.99], [4.34, 12.54, 26.96], [0.84, 12.4, 25.46], [3.46, 9.63, 25.4], [5.43, 11.02, 25.09], [2.1, 13.26, 23.36], [4.08, 11.91, 23.03], [0.25, 10.16, 22.97], [3.26, 10.11, 21.5], [1.11, 11.74, 21.29], [5.43, 13.23, 21.33], [1.91, 13.59, 19.82], [4.73, 11.32, 19.93], [0.08, 9.83, 19.44], [6.48, 8.69, 34.16], [1.88, 7.29, 34.15], [4.5, 5.47, 34.07], [1.04, 5.65, 32.47], [5.36, 7.09, 32.43], [3.22, 8.68, 32.51], [6.29, 8.84, 30.91], [2.35, 6.99, 30.91], [4.3, 5.57, 30.59], [1.02, 7.89, 28.89], [3.0, 9.28, 28.58], [5.62, 6.51, 28.51], [2.12, 6.37, 27.01], [6.51, 9.46, 26.99], [4.34, 7.92, 26.96], [0.84, 7.77, 25.46], [3.46, 5.01, 25.4], [5.43, 6.39, 25.09], [2.15, 8.72, 23.44], [4.18, 7.39, 23.16], [0.18, 5.45, 23.13], [3.46, 5.78, 21.53], [1.12, 7.06, 21.61], [5.56, 8.65, 21.58], [2.07, 8.49, 19.9], [4.95, 7.17, 19.68], [1.45, 4.77, 20.26], [6.48, 4.06, 34.16], [1.88, 2.67, 34.15], [4.5, 0.84, 34.07], [1.04, 1.03, 32.47], [5.36, 2.46, 32.43], [3.22, 4.06, 32.51], [6.29, 4.21, 30.91], [2.35, 2.36, 30.91], [4.3, 0.94, 30.59], [1.02, 3.26, 28.89], [3.0, 4.65, 28.58], [5.62, 1.89, 28.51], [2.12, 1.74, 27.01], [6.51, 4.83, 26.99], [4.34, 3.29, 26.96], [0.84, 3.14, 25.46], [3.46, 0.38, 25.4], [5.43, 1.77, 25.09], [2.24, 4.14, 23.4], [4.18, 2.78, 22.92], [0.1, 0.76, 23.09], [3.17, 0.99, 21.64], [1.05, 2.51, 21.69], [5.6, 4.17, 21.41], [2.99, 3.19, 19.1], [5.04, 1.05, 19.78], [6.44, 2.9, 19.17], [6.48, 17.94, 34.16], [1.88, 16.55, 34.15], [4.5, 14.72, 34.07], [1.04, 14.91, 32.47], [5.36, 16.35, 32.43], [3.22, 17.94, 32.51], [6.29, 18.09, 30.91], [2.35, 16.24, 30.91], [4.3, 14.82, 30.59], [1.02, 17.14, 28.89], [3.0, 0.02, 28.58], [5.62, 15.77, 28.51], [2.12, 15.62, 27.01], [6.51, 0.2, 26.99], [4.34, 17.17, 26.96], [0.84, 17.02, 25.46], [3.46, 14.26, 25.4], [5.43, 15.65, 25.09], [2.07, 17.9, 23.49], [4.03, 16.47, 23.14], [0.08, 14.58, 22.98], [3.18, 14.83, 21.53], [0.97, 16.32, 21.58], [5.32, 17.79, 21.59], [1.77, 18.09, 20.19], [4.42, 16.25, 19.83], [6.5, 15.05, 19.3]], "relaxed_positions_A": [[6.56, 2.49, 6.8], [1.64, 4.1, 7.0], [1.64, 1.07, 7.76], [6.56, 5.46, 8.27], [6.56, 3.09, 8.97], [6.56, 0.67, 9.54], [1.64, 5.09, 10.03], [1.64, 1.97, 10.91], [6.56, 3.76, 11.35], [0.0, 0.0, 12.0], [0.0, 2.41, 12.67], [1.64, 4.18, 13.09], [1.65, 1.08, 13.99], [6.55, 5.49, 14.42], [6.56, 3.07, 15.07], [0.03, 0.68, 15.79], [1.63, 5.14, 16.12], [1.66, 1.96, 17.03], [6.56, 3.82, 17.3], [0.14, 18.36, 18.26], [6.56, 8.66, 6.8], [1.64, 10.27, 7.0], [1.64, 7.24, 7.76], [6.56, 11.63, 8.27], [6.56, 9.26, 8.97], [6.56, 6.84, 9.54], [1.64, 11.26, 10.03], [1.64, 8.14, 10.91], [6.56, 9.93, 11.35], [0.0, 6.17, 12.0], [0.0, 8.58, 12.67], [1.64, 10.34, 13.1], [1.63, 7.26, 14.02], [-0.01, 11.66, 14.4], [0.0, 9.22, 15.11], [6.55, 6.88, 15.88], [1.62, 11.28, 16.13], [1.64, 8.15, 17.19], [6.55, 10.03, 17.31], [0.1, 5.86, 18.4], [6.56, 14.82, 6.8], [1.64, 16.44, 7.0], [1.64, 13.41, 7.76], [6.56, 17.8, 8.27], [6.56, 15.43, 8.97], [6.56, 13.01, 9.54], [1.64, 17.43, 10.03], [1.64, 14.31, 10.91], [6.56, 16.1, 11.35], [0.0, 12.34, 12.0], [0.0, 14.75, 12.67], [1.64, 16.51, 13.1], [1.63, 13.43, 13.99], [0.02, 17.82, 14.41], [6.56, 15.39, 15.1], [6.55, 13.02, 15.82], [1.67, 17.44, 16.15], [1.62, 14.29, 17.05], [0.04, 16.15, 17.37], [6.42, 12.24, 18.31], [3.28, 2.49, 6.8], [4.92, 4.1, 7.0], [4.92, 1.07, 7.76], [3.28, 5.46, 8.27], [3.28, 3.09, 8.97], [3.28, 0.67, 9.54], [4.92, 5.09, 10.03], [4.92, 1.97, 10.91], [3.28, 3.76, 11.35], [3.28, 0.0, 12.0], [3.28, 2.41, 12.67], [4.92, 4.18, 13.1], [4.93, 1.08, 13.99], [3.28, 5.5, 14.42], [3.29, 3.07, 15.07], [3.3, 0.67, 15.8], [4.92, 5.14, 16.18], [4.95, 1.98, 17.04], [3.28, 3.87, 17.26], [3.4, 18.37, 18.3], [3.28, 8.66, 6.8], [4.92, 10.27, 7.0], [4.92, 7.24, 7.76], [3.28, 11.63, 8.27], [3.28, 9.26, 8.97], [3.28, 6.84, 9.54], [4.92, 11.26, 10.03], [4.92, 8.14, 10.91], [3.28, 9.93, 11.35], [3.28, 6.17, 12.0], [3.28, 8.58, 12.67], [4.92, 10.34, 13.09], [4.92, 7.26, 14.02], [3.26, 11.66, 14.39], [3.27, 9.2, 15.09], [3.28, 6.87, 15.87], [4.91, 11.27, 16.1], [4.91, 8.18, 17.16], [3.26, 10.02, 17.25], [3.1, 5.95, 18.41], [3.28, 14.82, 6.8], [4.92, 16.44, 7.0], [4.92, 13.41, 7.76], [3.28, 17.8, 8.27], [3.28, 15.43, 8.97], [3.28, 13.01, 9.54], [4.92, 17.43, 10.03], [4.92, 14.31, 10.91], [3.28, 16.1, 11.35], [3.28, 12.34, 12.0], [3.28, 14.75, 12.67], [4.93, 16.51, 13.1], [4.91, 13.43, 13.99], [3.3, 17.83, 14.42], [3.28, 15.4, 15.1], [3.27, 13.01, 15.78], [4.96, 17.46, 16.13], [4.88, 14.28, 17.04], [3.34, 16.19, 17.34], [3.29, 12.16, 18.15], [6.46, 13.28, 34.2], [1.86, 11.88, 34.2], [4.48, 10.06, 34.11], [1.01, 10.24, 32.51], [5.34, 11.68, 32.48], [3.2, 13.27, 32.55], [6.27, 13.42, 30.96], [2.33, 11.58, 30.96], [4.28, 10.16, 30.63], [1.0, 12.48, 28.94], [2.98, 13.86, 28.62], [5.6, 11.1, 28.55], [2.1, 10.95, 27.06], [6.49, 14.04, 27.03], [4.31, 12.51, 27.01], [0.82, 12.36, 25.5], [3.44, 9.6, 25.44], [5.41, 10.98, 25.13], [2.07, 13.24, 23.37], [4.08, 11.9, 23.09], [0.23, 10.1, 23.08], [3.25, 10.08, 21.57], [1.04, 11.65, 21.39], [5.43, 13.25, 21.4], [1.83, 13.44, 19.83], [4.71, 11.34, 20.03], [0.11, 9.77, 19.41], [6.46, 8.65, 34.2], [1.86, 7.25, 34.2], [4.48, 5.43, 34.11], [1.01, 5.61, 32.51], [5.34, 7.05, 32.48], [3.2, 8.64, 32.55], [6.27, 8.8, 30.96], [2.33, 6.95, 30.96], [4.28, 5.53, 30.63], [1.0, 7.85, 28.94], [2.98, 9.24, 28.62], [5.6, 6.47, 28.55], [2.1, 6.33, 27.06], [6.49, 9.42, 27.03], [4.31, 7.88, 27.01], [0.82, 7.73, 25.5], [3.44, 4.97, 25.44], [5.41, 6.35, 25.13], [2.13, 8.66, 23.47], [4.18, 7.36, 23.17], [0.18, 5.43, 23.14], [3.44, 5.73, 21.51], [1.13, 7.03, 21.6], [5.58, 8.66, 21.62], [2.09, 8.51, 19.97], [4.93, 7.18, 19.73], [1.49, 4.67, 20.19], [6.46, 4.02, 34.2], [1.86, 2.63, 34.2], [4.48, 0.8, 34.11], [1.01, 0.99, 32.51], [5.34, 2.43, 32.48], [3.2, 4.02, 32.55], [6.27, 4.17, 30.96], [2.33, 2.32, 30.96], [4.28, 0.91, 30.63], [1.0, 3.22, 28.94], [2.98, 4.61, 28.62], [5.6, 1.85, 28.55], [2.1, 1.7, 27.06], [6.49, 4.79, 27.03], [4.31, 3.25, 27.01], [0.82, 3.1, 25.5], [3.44, 0.34, 25.44], [5.41, 1.73, 25.13], [2.25, 4.14, 23.4], [4.18, 2.77, 22.9], [0.17, 0.82, 23.19], [3.11, 0.96, 21.64], [1.02, 2.5, 21.72], [5.6, 4.16, 21.39], [3.09, 2.92, 19.0], [5.18, 0.81, 20.0], [6.45, 2.82, 19.15], [6.46, 17.9, 34.2], [1.86, 16.51, 34.2], [4.48, 14.68, 34.11], [1.01, 14.87, 32.51], [5.34, 16.31, 32.48], [3.2, 17.9, 32.55], [6.27, 18.05, 30.96], [2.33, 16.2, 30.96], [4.28, 14.79, 30.63], [1.0, 17.11, 28.94], [2.98, -0.02, 28.62], [5.6, 15.73, 28.55], [2.1, 15.58, 27.06], [6.49, 0.16, 27.03], [4.31, 17.13, 27.01], [0.82, 16.98, 25.5], [3.44, 14.22, 25.44], [5.41, 15.61, 25.13], [2.06, 17.87, 23.53], [3.9, 16.33, 23.09], [0.05, 14.58, 23.06], [3.08, 14.76, 21.43], [0.87, 16.3, 21.63], [5.3, 17.85, 21.98], [1.75, 18.0, 20.21], [4.13, 15.91, 19.3], [6.49, 14.98, 19.28]], "largest_force_eV_per_A": 0.041}, "notes_on_the_results": {"warnings": ["The joined cell has rearranged, moving an atom of Se in Pt₅Se₄ by 2.0 Å, and another search could end elsewhere.", "The crystals have begun to react or mix, and the values include that. These atoms have lost at least half of their shortest bonds to their own crystal, and are bonded to the other: 1 Se of Pt₅Se₄ (from Pt to B)."]}, "run_times": ["structure search with the learned potential PET-MAD and D3 (228 atoms): 487 s on 16 vCPUs (AMD EPYC).", "r²SCAN+rVV10 relaxation of a slab in our DFT code, 7 runs (108 to 228 atoms): 125 to 2,886 s each on 16 vCPUs (AMD EPYC, Intel Xeon).", "r²SCAN+rVV10 single point of a slab in our DFT code, 3 runs (228 atoms): 387 to 562 s each on 60 vCPUs (Intel Xeon).", "r²SCAN+rVV10 single point of a slab in our DFT code, 4 runs (108 to 120 atoms): 43 to 201 s each on 16 vCPUs (AMD EPYC)."]}